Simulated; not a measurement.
{"formula": "Ba3GaAlSi2", "space_group": "Imm2", "property": "Bader charges", "method": {"name": "r²SCAN, with Bader's analysis of the density", "program": "our DFT code", "known_error": "In our tests on over 100 crystals, our DFT code's and VASP's mean charges of an element differed by 0.01 e in the median, and by about 0.3 e at most, in perchlorates, where our DFT code's match a calculation with all the electrons."}, "notes": ["Sites are numbered by element in the order of the structure's list, and are given only where an element's atoms differ by 0.05 e or more.", "A Bader charge is not an oxidation state: in a salt it's usually smaller, and in an alloy it also counts how the atoms share the space.", "Our own script averages the atoms' charges, and gives any maximum of the density on a bond between two like atoms of a non-metal or metalloid to those atoms.", "Electrons between the atoms, as in an electride, count as an atom's unless the density has a maximum there."], "structure": {"cell": {"a": 4.289, "b": 5.118, "c": 19.833}, "sites": [["Ba", "2a", 0, 0, 0], ["Ba", "2a", 0, 0, 0.3673], ["Ba", "2b", 0, 0.5, 0.6805], ["Ga", "2b", 0, 0.5, 0.1189], ["Al", "2b", 0, 0.5, 0.2463], ["Si", "2a", 0, 0, 0.5502], ["Si", "2a", 0, 0, 0.8147]], "relaxed_in": "r²SCAN", "starting_structure": "a calculated one from the Open Quantum Materials Database"}, "values": {"mean_charges_e": {"Ba": 1.16, "Ga": -0.91, "Al": 0.91, "Si": -1.75}, "charges_of_unlike_sites_e": {"Si1": -1.3, "Si2": -2.19}, "mean_basin_volumes_Å3": {"Ba": 31.0, "Ga": 28.2, "Al": 17.2, "Si": 39.7}}, "ground_state": {"method": "r²SCAN", "program": "our DFT code", "energy_above_hull_meV_per_atom": 0, "magnetic_order": "none"}, "run_times": {"this_property": ["Our DFT code, r²SCAN single point with Bader charges (7 atoms, 480 k-points): 31 s on 4 vCPUs (AMD EPYC)."]}}